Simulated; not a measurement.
{"formula": "Hf3GeC", "space_group": "Cmcm", "property": "plasma frequency and Fermi velocity", "method": {"name": "r²SCAN", "program": "The DFT code and BoltzTraP2 26.3.1", "known_error": "In our tests on 28 metals, its plasma frequencies missed the measured ones by 13% in the median and were mostly too high, most of all in the magnets Fe and FeSn, at 1.7 and 2.6 times the measured."}, "notes": ["BoltzTraP2 interpolated the bands from 238 irreducible k-points. The sums over the Fermi surface are at 300 K, without spin–orbit coupling. The plasma frequency is Drude's, unscreened. All electrons are taken to have one mean free path λ, which isn't calculated. Correlations that make electrons heavier are left out."], "structure": {"cell": {"a": 3.455, "b": 11.098, "c": 8.708}, "sites": [["Hf", "4c", 0, 0.0552, 0.25], ["Hf", "8f", 0, 0.3699, 0.0509], ["Ge", "4c", 0, 0.7484, 0.25], ["C", "4a", 0, 0, 0]], "relaxed_in": "r²SCAN", "starting_structure": "a calculated one from the Alexandria database"}, "values": {"plasma_frequency_eV": 4.05, "rms_fermi_velocity_1e5_m_per_s": 4.86, "resistivity_times_mean_free_path_1e-16_ohm_m2": 15.2, "lowest_plasma_frequency_eV": 3.22, "highest_plasma_frequency_eV": 5.31, "resistivity_times_mean_free_path_along_best_axis_1e-16_ohm_m2": 8.96, "resistivity_times_mean_free_path_along_worst_axis_1e-16_ohm_m2": 23.5}, "ground_state": {"method": "r²SCAN", "program": "dft", "energy_above_hull_meV_per_atom": 6, "magnetic_order": "none"}, "notes_on_the_results": {"notes": ["The plasma frequency is 5.31 eV along a, 3.28 along c and 3.22 along b, with a root mean square of 4.05. On their own k-mesh, these sums have 0.44 states per eV and atom at the Fermi level.", "The resistivity times λ is 8.96 × 10⁻¹⁶ Ω m² along a, 22.9 along c and 23.5 along b, with a harmonic mean of 15.2."]}, "run_times": {"this_property": ["r²SCAN single point with band energies, 3 runs (10 atoms, 288 k-points): from 11 s (bands at 88 k-points) to 20 s (bands at 320 k-points) on 16 vCPUs (AMD EPYC), summing to 45 s.", "BoltzTraP2, band interpolation and Boltzmann transport, 2 runs (10 atoms, 6 bands): 3 s (238 irreducible k-points) and 4 s (88 irreducible k-points) on 4 vCPUs (Intel Xeon).", "Together these used 12 vCPU-minutes."]}}